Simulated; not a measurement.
{"formula": "CeCr(BO3)2", "space_group": "R-3", "property": "effective masses", "method": {"name": "r²SCAN+U without spin–orbit coupling or phonons, as the bare bands' conductivity masses, averaged over each edge's carriers at 300 K", "program": "The DFT code and BoltzTraP2 26.3.1"}, "notes": ["A carrier's mass is the harmonic mean over directions.", "The distance to the next band is the least at one k-point, among the states within 0.1 eV of the edge.", "A density-of-states mass is that of one band with both spins which would hold as many carriers.", "The moments are held in their order, which a real crystal may have lost at 300 K. Another order, even of nearly the same energy, can halve or double a heavy mass.", "Values are capped at 50 mₑ. A heavier mass is only rough, and the interpolation's noise can make it far too light.", "These masses can depend strongly on the U, and with the same U two codes differed by a quarter in one of our tests. Real carriers in such a crystal may hop as small polarons, which are left out.", "Coordinates of k are in the reciprocal axes of the conventional cell.", "The remaining notes are on the crystal's structure and ground state.", "In our tests on oxides, the gap in r²SCAN with a U missed measured ones by 0.5 eV on average, and was about as often too wide as too narrow.", "r²SCAN+U can choose the wrong magnetic order, or give one to a crystal that really has none."], "caution": "Some of these results are doubtful; see the notes after them.", "values": {"electron_mass_mₑ": 3.6, "electron_masses_by_direction_mₑ": {"in the ab plane": 3.3, "along c": 4.6}, "electron_density_of_states_mass_mₑ": 4.9, "effective_density_of_conduction_states_at_300_K_per_cm3": 2.7e+20, "conduction_bottom_at": "zone-boundary point k = (0, 0.5, 1)", "distance_to_the_next_conduction_band_of_its_spin_eV": 0.19, "distance_to_the_conduction_bottom_of_the_other_spin_eV": 0.88, "hole_mass_mₑ": "over 50", "hole_masses_by_direction_mₑ": {"in the ab plane": "over 50", "along c": "over 50"}, "hole_density_of_states_mass_mₑ": 25, "effective_density_of_valence_states_at_300_K_per_cm3": 3.1e+21, "valence_top_at": "zone-boundary point k = (0, 0, 1.5)", "distance_to_the_next_valence_band_of_its_spin_eV": 1.53, "distance_to_the_valence_top_of_the_other_spin_eV": 2.59}, "structure": {"cell": {"a": 4.851, "c": 16.059}, "sites": [["Ce", "3a", 0, 0, 0], ["Cr", "3b", 0, 0, 0.5], ["B", "6c", 0, 0, 0.2362], ["O", "18f", 0.0295, 0.41, 0.9068]], "relaxed_in": "r²SCAN+U (U = 1 eV on Ce and 1 eV on Cr)", "starting_structure": "a calculated one from the Alexandria database"}, "ground_state": {"method": "r²SCAN+U", "program": "dft", "energy_above_hull_meV_per_atom": 7, "magnetic_order": "ferromagnetic"}, "notes_on_the_results": {"notes": ["Holes, whose edge lies at the zone-boundary point k = (0, 0, 1.5): 91 mₑ in the ab plane and 580 along c, with a harmonic mean of 130. Their density-of-states mass, that of one band with both spins which would hold as many carriers as all their valleys do, is 24.6 mₑ. At the edge's own wavevector, the next band of its spin lies 1.97 eV lower. Among the states within 0.1 eV of the edge, that vertical distance falls to about 1.53 eV. The other spin's edge lies about 2.59 eV lower.", "The gap of these bands, 1.79 eV, is well under HSE06's, 3.64, but HSE06 can overstate the gaps of such compounds, so either may be the nearer.", "The conduction band may be cerium's 4f, which r²SCAN misplaces."], "on_the_method": {"known_error": "We have no test on magnets or on bands as narrow as its electrons' and holes', whose masses depend strongly on the functional and the U, and whose real carriers often hop as small polarons."}}, "run_times": {"this_property": ["r²SCAN+U single point with band energies, 4 runs (10 atoms, 8×8×8 k-mesh, spin-polarised): from 30 s (bands at 114 k-points) to 47 s (bands at 298 k-points) on 16 vCPUs (Intel Xeon), summing to 2.7 min.", "BoltzTraP2, band interpolation and Boltzmann transport (10 atoms, 5 bands, 372 irreducible k-points): 5 s on 4 vCPUs (AMD EPYC).", "Together these used 44 vCPU-minutes."]}}